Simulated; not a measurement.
{"formula": "CsCl", "space_group": "Pm-3m", "property": "the electronic and static permittivities, Born charges and optical vibrations at Γ", "method": {"name": "the dielectric response, starting from the crystal as relaxed in r²SCAN+rVV10", "program": "our DFT code", "run_in": "r²SCAN+rVV10", "as_run": ["Our DFT code calculated the response to a field by perturbation theory in r²SCAN, and the vibrations at Γ from displacements in r²SCAN+rVV10, for the relaxed crystal."], "by_quantity": ["birefringence: r²SCAN, of the electrons alone, at long wavelengths; in size", "electronic permittivity: r²SCAN", "refractive index: r²SCAN, of the electrons alone, at long wavelengths"], "in_general": "Perturbation theory gives the electronic permittivity and, except in most magnets, the Born charges. Where it can't take the ground state's functional, another stands in. Harmonic vibrations give the ions' part. Against measurements, r²SCAN's electronic permittivity was typically 5% off (HSE06's 2%), at worst 31% high or 66% low, and the top frequency 3%. Across 120 crystals, r²SCAN's static permittivity was typically 4% off below 20, and 21% above. Our DFT code gives the electrons' response and force constants. A repeat uses VASP. Our own scripts take slopes where runs give only forces or Berry phases, impose symmetry and sum rules, find the modes, and apply Gonze and Lee's formulas."}, "notes": ["Our DFT code calculated the response to a field by perturbation theory in r²SCAN, and the vibrations at Γ from displacements in r²SCAN+rVV10, for the relaxed crystal."], "values": {"electronic_permittivity": "2.77 (in r²SCAN)", "static_permittivity": 6.7, "refractive_index": "1.665 (in r²SCAN)", "birefringence": "0 (in r²SCAN)", "lowest_optical_vibration_at_Γ_in_cm⁻¹": 107, "highest_vibration_at_Γ_without_the_longitudinal_shift_in_cm⁻¹": 107, "highest_vibration_at_Γ_with_the_longitudinal_shift_in_cm⁻¹": 166}, "structure": {"cell": {"a": 4.085}, "sites": [["Cs", "1a", 0, 0, 0], ["Cl", "1b", 0.5, 0.5, 0.5]], "relaxed_in": "r²SCAN+rVV10", "starting_structure": "a measured one from the Crystallography Open Database"}, "notes_on_the_results": {"notes": ["Electronic permittivity ε∞, with the ions held: 2.77. Well below the gap and above the vibrations, the mean gives a refractive index of 1.665.", "Born charges in e, as means over directions: Cs +1.31, Cl −1.31.", "Static permittivity, with the ions free and the cell held: 6.66. The ions' part comes from the vibration at 107 cm⁻¹, whose kinetic energy is 79% Cl and 21% Cs.", "Optical vibrations at Γ, without the longitudinal shift, in cm⁻¹: 107* (×3). Those marked * are infrared-active. With the field that a long polar wave brings, the highest frequency in any direction is 166 cm⁻¹."]}, "run_times": {"this_calculation": ["Our DFT code, r²SCAN+rVV10 finite-difference Γ-point phonons with their ground state (2 atoms, 128 k-points): 19 s on 4 vCPUs (Intel Xeon).", "Our DFT code, r²SCAN DFPT permittivity and Born charges with their ground state (2 atoms, 128 k-points, 128-point k-mesh for the field's response in a reduced basis): 45 s on 4 vCPUs (Intel Xeon).", "Together these used 4.3 vCPU-minutes."]}}